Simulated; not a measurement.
{"formula": "PbB4S7", "space_group": "Pmn2_1", "property": "Bader charges", "method": {"name": "r²SCAN, with Bader's analysis of the density", "program": "our DFT code", "known_error": "In our tests on over 100 crystals, our DFT code's and VASP's mean charges of an element differed by 0.01 e in the median, and by about 0.3 e at most, in perchlorates, where our DFT code's match a calculation with all the electrons."}, "notes": ["Sites are numbered by element in the order of the structure's list, and are given only where an element's atoms differ by 0.05 e or more.", "A Bader charge is not an oxidation state: in a salt it's usually smaller, and in an alloy it also counts how the atoms share the space.", "Our own script averages the atoms' charges, and gives any maximum of the density on a bond between two like atoms of a non-metal or metalloid to those atoms.", "The values leave out spin–orbit coupling.", "The remaining notes are on the crystal's structure and ground state.", "The gap in r²SCAN is typically 20 to 30% too narrow, by our tests.", "With spin–orbit coupling a gap in r²SCAN is usually too narrow, so it needn't be nearer the real one than the gap without."], "structure": {"cell": {"a": 13.362, "b": 5.517, "c": 5.32}, "sites": [["Pb", "2a", 0, 0.1361, 0], ["B", "4b", 0.1247, 0.665, 0.3138], ["B", "4b", 0.2479, 0.173, 0.3343], ["S", "2a", 0, 0.8135, 0.4272], ["S", "4b", 0.1272, 0.3348, 0.4189], ["S", "4b", 0.1286, 0.707, 0.9559], ["S", "4b", 0.2383, 0.8399, 0.4574]], "relaxed_in": "r²SCAN", "starting_structure": "a calculated one from the Alexandria database"}, "values": {"mean_charges_e": {"Pb": 1.15, "B": 1.61, "S": -1.08}, "charges_of_unlike_sites_e": {"S1": -1.02, "S2": -1.11, "S3": -1.09, "S4": -1.08}, "mean_basin_volumes_Å3": {"Pb": 24.2, "B": 3.8, "S": 22.4}}, "ground_state": {"method": "r²SCAN", "program": "our DFT code", "energy_above_hull_meV_per_atom": 14, "magnetic_order": "none"}, "run_times": {"this_property": ["Our DFT code, r²SCAN single point with Bader charges (24 atoms, 100 k-points): 26 s on 16 vCPUs (Intel Xeon)."]}}